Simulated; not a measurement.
{"formula": "LaCoPdSi2", "space_group": "I-4m2", "property": "plasma frequency and Fermi velocity", "method": {"name": "r²SCAN", "program": "The DFT code and BoltzTraP2 26.3.1", "known_error": "In our tests on 28 metals, its plasma frequencies missed the measured ones by 13% in the median and were mostly too high, most of all in the magnets Fe and FeSn, at 1.7 and 2.6 times the measured."}, "notes": ["BoltzTraP2 interpolated the bands from 511 irreducible k-points. The sums over the Fermi surface are at 300 K, without spin–orbit coupling, averaged over magnetic domains. The plasma frequency is Drude's, unscreened. All electrons are taken to have one mean free path λ, which isn't calculated. Correlations that make electrons heavier are left out.", "These are the figures of the magnetic order that is given, and can change much with that order.", "The remaining notes are on the crystal's structure and ground state.", "r²SCAN puts the magnetic metals Cr, Fe and Co too low in energy beside many of their compounds, so one that has been made can seem unstable, most of all where that element is among its competing phases.", "r²SCAN can give a metal moments that are too large, or that the real one lacks, and can choose the wrong order."], "caution": "The crystal's structure or ground state is in some doubt; see the notes after the results.", "values": {"plasma_frequency_eV": 3.3, "rms_fermi_velocity_1e5_m_per_s": 4.32, "resistivity_times_mean_free_path_1e-16_ohm_m2": 20.3, "lowest_plasma_frequency_eV": 2.82, "highest_plasma_frequency_eV": 4.09, "resistivity_times_mean_free_path_along_best_axis_1e-16_ohm_m2": 13.7, "resistivity_times_mean_free_path_along_worst_axis_1e-16_ohm_m2": 26.6}, "structure": {"cell": {"a": 4.182, "c": 9.97}, "sites": [["La", "2a", 0, 0, 0], ["Co", "2c", 0, 0.5, 0.25], ["Pd", "2d", 0, 0.5, 0.75], ["Si", "4e", 0, 0, 0.3726]], "relaxed_in": "r²SCAN", "starting_structure": "a calculated one from the Open Quantum Materials Database"}, "ground_state": {"method": "r²SCAN", "program": "dft", "energy_above_hull_meV_per_atom": 15, "magnetic_order": "antiferromagnetic", "kind_of_order_is_decided_in_this_method": false}, "notes_on_the_results": {"notes": ["The plasma frequency is 2.82 eV in the ab plane and 4.09 along c, with a root mean square of 3.30. On their own k-mesh, these sums have 0.39 states per eV and atom at the Fermi level.", "The resistivity times λ is 26.6 × 10⁻¹⁶ Ω m² in the ab plane and 13.7 along c, with a harmonic mean of 20.3.", "The remaining notes are on the crystal's structure and ground state.", "The magnetic order is undecided, since the lowest states are too close to rank with confidence."]}, "run_times": {"this_property": ["r²SCAN single point with band energies, 5 runs (10 atoms, 576 k-points, spin-polarised): from 21 s (bands at 84 k-points) to 57 s (bands at 320 k-points) on 16 vCPUs (AMD EPYC), summing to 3.3 min.", "BoltzTraP2, band interpolation and Boltzmann transport, 3 runs (10 atoms, 10 bands): from 5 s (84 irreducible k-points) to 6 s (511 irreducible k-points) on 4 vCPUs (AMD EPYC), summing to 16 s.", "Together these used 54 vCPU-minutes."]}}